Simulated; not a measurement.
{"pair": "Be–Ir", "atomic_numbers": [4, 77], "series": ["Short-range repulsion between Be and another atom", "Short-range repulsion between Ir and another atom"], "about": "The energy of two neutral atoms as they're pushed together, over that of the separate atoms in the same method. It sets how an ion scatters and slows in plasma etching, sputtering and implantation. Each value is that of the lowest electronic state found with the nuclei at rest. A real collision can be too fast to stay in that state, and can eject electrons, and in a solid the neighbours change the last few eV.", "method": "All-electron calculations in PySCF, spin-unrestricted, with scalar relativity (spin-free X2C), Gaussian nuclei, density fitting and no spin–orbit coupling. The basis is Dyall's uncontracted all-electron triple-zeta one, to which we added even-tempered diffuse functions, and d and f functions in its gaps. It has no counterpoise correction. Of the functionals, r²SCAN is the main one, and only ωB97M-V has a term for dispersion.", "search": "At each distance r²SCAN searched the spins and the numbers of filled σ, π, δ and φ orbitals, in the like double-zeta basis, with real orbitals and the symmetry C2v. It moved one electron at a time, tried the neighbouring distances' configurations and orbitals, and tried opposite spins on the two atoms. The other methods ranked up to twelve of its configurations within 2 eV of its lowest, in that basis. Its own lowest few and each of theirs were then run in the triple-zeta basis, where each method gives its lowest. They all start from r²SCAN's orbitals, so they can miss a state that it puts higher or lacks, as where Hartree–Fock would part the two spins further, or slide into another of the same symmetry. No solution's stability was tested, so one may be a saddle point, and too high. For each free atom, up to eight within 2 eV were run in every method. A d-block atom was also run from every high-spin filling of its s and d orbitals, and of their hybrids. Under about 100 eV, Hartree–Fock then made a like search of its own for the pair, and gives the lower of its two results. MP2 and CCSD(T) weren't run on that search's states.", "correlated_methods": "CCSD(T) is unrestricted MP2 in the triple-zeta basis, plus the difference between CCSD(T) and MP2 in the double-zeta one, without its highest empty orbitals. For the pair it's the lowest over the configurations that are lowest in r²SCAN, ωB97M-V or MP2. A run with an amplitude over 0.6 has broken down, and isn't counted, for the pair or for an atom. CCSD(T) also needs the same Hartree–Fock determinant in both bases. So under 100 eV it isn't given where a jump in the difference between their MP2 correlation energies suggests otherwise, as at about 0.2% of points. MP2 and CCSD(T) correlate the outer 35 of the 81 electrons, and are given only at distances where a gap still lies between those and the rest. In MP2 tests of four heavy pairs that freeze shallow shells, that raised the repulsion by up to 4% at 20 to 110 eV, and by up to 16% at a few eV.", "formulas": "ZBL, Kr–C and Molière aren't calculations of this pair. They're the general screened Coulomb formulas that simulators of sputtering and implantation use, with the last two on Firsov's screening length, as in SDTrimSP's manual (Mutzke et al., report IPP 2019-02).", "numerical_checks": "A sample of 89 pairs was searched again, about twice as widely. Atoms with open d shells are the hardest to search, and there is one such atom in 39 of those pairs, and two in 14. Of the sample's 1845 distances, the second search was over 0.05 eV lower at 5 (at worst by 0.08 eV, for Mg–La at 2.2 Å, or 4% of its energy of 2.11 eV), and the first at 4 (at worst by 0.12 eV, for Br–Zr at 2 Å, or 7.1% of its energy of -1.67 eV). At 24 test geometries of 12 pairs, a much finer grid, exact integrals on the same density, and dropping fewer nearly dependent functions each moved r²SCAN's repulsion by at most 0.004 eV, and at most 0.7%.", "lab_check": "This sort of pair hasn't been checked against measurements, which we have only for pairs of noble gases. Pairs of noble gases missed our check against 26 curves of 14 pairs, which were fitted to the scattering of fast beams between 1954 and 1974, and mostly come from one review (Leonas, Sov. Phys. Usp. 15, 266 (1973)). At the middles of those curves, from 0.4 to 78 eV, r²SCAN's closest approach is off by a mean 5.4% (the mark was 5%, the signed mean is +3.7% and the worst 13%), CCSD(T)'s by 5.4% and the ZBL formula's by 9.7%. In its changes between pairs, of a mean 0.61 Å, r²SCAN is off by 21% (the mark was a third), with the right sign in 219 of the 222 over 0.1 Å.", "doubts": ["All the methods lack spin–orbit coupling, which is strong in Ir. In rough tests of six pairs with W, Pt, Pb or Bi (smeared r²SCAN without spin, in the double-zeta basis), it raised the repulsion by 8 to 48% at 2 to 5 eV, and moved it by up to 5% near 35 eV, and by at most 0.6% over 200 eV. So the last few eV are probably too low, and the free atom's spin needn't be the real one's.", "Some of these results are doubtful; see the notes after them."], "free_atoms_in_r²SCAN": {"Be": {"spin": 0, "highest_filled_level_eV": -5.75}, "Ir": {"spin": 3, "highest_filled_level_eV": -5.71}}, "energies_eV": [{"distance_Å": 0.15, "r²SCAN": 8967.0, "LDA": 8962.7, "PBE0": 8965.4, "ωB97M-V": 8966.3, "Hartree–Fock": 8965.2, "MP2": 8962.5, "CCSD(T)": 8963.6, "ZBL": 9996.0, "Kr–C": 9334.6, "Molière": 8973.0}, {"distance_Å": 0.2, "r²SCAN": 4942.1, "LDA": 4939.2, "PBE0": 4941.4, "ωB97M-V": 4942.0, "Hartree–Fock": 4940.3, "MP2": 4937.2, "CCSD(T)": 4938.4, "ZBL": 5709.4, "Kr–C": 5300.0, "Molière": 5157.5}, {"distance_Å": 0.25, "r²SCAN": 3016.8, "LDA": 3013.7, "PBE0": 3016.5, "ωB97M-V": 3017.3, "Hartree–Fock": 3016.6, "MP2": 3012.7, "CCSD(T)": 3014.0, "ZBL": 3543.6, "Kr–C": 3285.2, "Molière": 3272.8}, {"distance_Å": 0.3, "r²SCAN": 1976.8, "LDA": 1973.3, "PBE0": 1976.9, "ωB97M-V": 1977.9, "Hartree–Fock": 1978.7, "MP2": 1973.8, "CCSD(T)": 1975.4, "ZBL": 2326.3, "Kr–C": 2155.2, "Molière": 2218.5}, {"distance_Å": 0.35, "r²SCAN": 1347.0, "LDA": 1343.5, "PBE0": 1347.3, "ωB97M-V": 1348.2, "Hartree–Fock": 1350.2, "MP2": 1344.5, "CCSD(T)": 1346.4, "ZBL": 1591.9, "Kr–C": 1472.0, "Molière": 1574.1}, {"distance_Å": 0.4, "r²SCAN": 939.9, "LDA": 936.6, "PBE0": 940.3, "ωB97M-V": 940.9, "Hartree–Fock": 943.2, "MP2": 937.3, "CCSD(T)": 939.4, "ZBL": 1125.3, "Kr–C": 1036.7, "Molière": 1153.5}, {"distance_Å": 0.45, "r²SCAN": 670.2, "LDA": 667.1, "PBE0": 670.6, "ωB97M-V": 671.1, "Hartree–Fock": 673.3, "MP2": 667.7, "CCSD(T)": 669.6, "ZBL": 816.6, "Kr–C": 748.2, "Molière": 865.4}, {"distance_Å": 0.5, "r²SCAN": 488.2, "LDA": 485.3, "PBE0": 488.6, "ωB97M-V": 489.0, "Hartree–Fock": 491.2, "MP2": 486.0, "CCSD(T)": 487.8, "ZBL": 605.5, "Kr–C": 551.1, "Molière": 660.6}, {"distance_Å": 0.6, "r²SCAN": 273.2, "LDA": 270.3, "PBE0": 273.5, "ωB97M-V": 274.0, "Hartree–Fock": 276.2, "MP2": 271.8, "CCSD(T)": 273.3, "ZBL": 350.3, "Kr–C": 314.1, "Molière": 399.3}, {"distance_Å": 0.7, "r²SCAN": 159.3, "LDA": 156.5, "PBE0": 159.5, "ωB97M-V": 160.0, "Hartree–Fock": 162.3, "MP2": 158.5, "CCSD(T)": 159.7, "ZBL": 213.5, "Kr–C": 188.4, "Molière": 249.6}, {"distance_Å": 0.8, "r²SCAN": 94.37, "LDA": 91.66, "PBE0": 94.43, "ωB97M-V": 94.89, "Hartree–Fock": 97.33, "MP2": 93.76, "CCSD(T)": 94.82, "ZBL": 135.2, "Kr–C": 117.5, "Molière": 159.6}, {"distance_Å": 0.9, "r²SCAN": 56.36, "LDA": 53.85, "PBE0": 56.41, "ωB97M-V": 56.82, "Hartree–Fock": 59.37, "MP2": 55.8, "CCSD(T)": 56.85, "ZBL": 88.19, "Kr–C": 75.51, "Molière": 103.7}, {"distance_Å": 1.0, "r²SCAN": 33.79, "LDA": 31.53, "PBE0": 33.89, "ωB97M-V": 34.27, "Hartree–Fock": 36.94, "MP2": 33.27, "CCSD(T)": 34.35, "ZBL": 58.93, "Kr–C": 49.62, "Molière": 68.29}, {"distance_Å": 1.1, "r²SCAN": 20.25, "LDA": 18.2, "PBE0": 20.39, "ωB97M-V": 20.76, "Hartree–Fock": 23.46, "MP2": 19.83, "CCSD(T)": 20.85, "ZBL": 40.18, "Kr–C": 33.19, "Molière": 45.42}, {"distance_Å": 1.2, "r²SCAN": 11.92, "LDA": 10.21, "PBE0": 12.14, "ωB97M-V": 12.44, "Hartree–Fock": 14.86, "MP2": 11.79, "CCSD(T)": 12.55, "ZBL": 27.87, "Kr–C": 22.5, "Molière": 30.47}, {"distance_Å": 1.3, "r²SCAN": 5.87, "LDA": 4.392, "PBE0": 6.112, "ωB97M-V": 6.421, "Hartree–Fock": 8.848, "MP2": 5.694, "CCSD(T)": 6.482, "ZBL": 19.65, "Kr–C": 15.42, "Molière": 20.58}, {"distance_Å": 1.4, "r²SCAN": 2.027, "LDA": 0.641, "PBE0": 2.291, "ωB97M-V": 2.609, "Hartree–Fock": 5.048, "MP2": 1.844, "CCSD(T)": 2.637, "ZBL": 14.04, "Kr–C": 10.65, "Molière": 13.98}, {"distance_Å": 1.5, "r²SCAN": -0.384, "LDA": -1.694, "PBE0": -0.099, "ωB97M-V": 0.225, "Hartree–Fock": 2.664, "MP2": -0.555, "CCSD(T)": 0.232, "ZBL": 10.17, "Kr–C": 7.414, "Molière": 9.548}, {"distance_Å": 1.6, "r²SCAN": -1.844, "LDA": -3.085, "PBE0": -1.54, "ωB97M-V": -1.21, "Hartree–Fock": 1.202, "MP2": -1.978, "CCSD(T)": -1.209, "ZBL": 7.459, "Kr–C": 5.189, "Molière": 6.549}], "closest_approach": {"about": "The turning point of a head-on collision with that energy in the centre-of-mass frame, by interpolating each method's energies.", "values": [{"energy_eV": 1, "distance_Å": {"r²SCAN": 1.437, "LDA": 1.388, "PBE0": 1.448, "ωB97M-V": 1.462, "MP2": 1.43, "CCSD(T)": 1.463, "ZBL": 2.343, "Kr–C": 2.077, "Molière": 2.113}, "formulas'_errors_in_%_of_r²SCAN's_distance": {"ZBL": 63.1, "Kr–C": 44.5, "Molière": 47.0}, "of_the_methods_but_Hartree–Fock": {"spread_in_%_of_r²SCAN's_distance": 5.2, "against_ZBL": "all stop the atoms closer together"}}, {"energy_eV": 3, "distance_Å": {"r²SCAN": 1.37, "LDA": 1.332, "PBE0": 1.378, "ωB97M-V": 1.387, "Hartree–Fock": 1.483, "MP2": 1.365, "CCSD(T)": 1.388, "ZBL": 1.916, "Kr–C": 1.756, "Molière": 1.81}, "formulas'_errors_in_%_of_r²SCAN's_distance": {"ZBL": 39.9, "Kr–C": 28.2, "Molière": 32.1}, "of_the_methods_but_Hartree–Fock": {"spread_in_%_of_r²SCAN's_distance": 4.1, "against_ZBL": "all stop the atoms closer together"}}, {"energy_eV": 10, "distance_Å": {"r²SCAN": 1.228, "LDA": 1.203, "PBE0": 1.231, "ωB97M-V": 1.236, "Hartree–Fock": 1.277, "MP2": 1.226, "CCSD(T)": 1.238, "ZBL": 1.505, "Kr–C": 1.417, "Molière": 1.488}, "formulas'_errors_in_%_of_r²SCAN's_distance": {"ZBL": 22.6, "Kr–C": 15.4, "Molière": 21.2}, "of_the_methods_but_Hartree–Fock": {"spread_in_%_of_r²SCAN's_distance": 2.8, "against_ZBL": "all stop the atoms closer together"}}, {"energy_eV": 30, "distance_Å": {"r²SCAN": 1.023, "LDA": 1.009, "PBE0": 1.024, "ωB97M-V": 1.027, "Hartree–Fock": 1.046, "MP2": 1.02, "CCSD(T)": 1.027, "ZBL": 1.18, "Kr–C": 1.126, "Molière": 1.204}, "formulas'_errors_in_%_of_r²SCAN's_distance": {"ZBL": 15.3, "Kr–C": 10.0, "Molière": 17.6}, "of_the_methods_but_Hartree–Fock": {"spread_in_%_of_r²SCAN's_distance": 1.7, "against_ZBL": "all stop the atoms closer together"}}, {"energy_eV": 100, "distance_Å": {"r²SCAN": 0.789, "LDA": 0.784, "PBE0": 0.789, "ωB97M-V": 0.79, "Hartree–Fock": 0.795, "MP2": 0.788, "CCSD(T)": 0.79, "ZBL": 0.87, "Kr–C": 0.836, "Molière": 0.909}, "formulas'_errors_in_%_of_r²SCAN's_distance": {"ZBL": 10.3, "Kr–C": 6.0, "Molière": 15.2}, "of_the_methods_but_Hartree–Fock": {"spread_in_%_of_r²SCAN's_distance": 0.8, "against_ZBL": "all stop the atoms closer together"}}, {"energy_eV": 300, "distance_Å": {"r²SCAN": 0.583, "LDA": 0.582, "PBE0": 0.583, "ωB97M-V": 0.584, "Hartree–Fock": 0.585, "MP2": 0.582, "CCSD(T)": 0.583, "ZBL": 0.63, "Kr–C": 0.609, "Molière": 0.66}, "formulas'_errors_in_%_of_r²SCAN's_distance": {"ZBL": 8.1, "Kr–C": 4.3, "Molière": 13.2}, "of_the_methods_but_Hartree–Fock": {"spread_in_%_of_r²SCAN's_distance": 0.4, "against_ZBL": "all stop the atoms closer together"}}, {"energy_eV": 1000, "distance_Å": {"r²SCAN": 0.3912, "LDA": 0.3907, "PBE0": 0.3912, "ωB97M-V": 0.3913, "Hartree–Fock": 0.3916, "MP2": 0.3908, "CCSD(T)": 0.3911, "ZBL": 0.418, "Kr–C": 0.4054, "Molière": 0.4244}, "formulas'_errors_in_%_of_r²SCAN's_distance": {"ZBL": 6.9, "Kr–C": 3.6, "Molière": 8.5}, "of_the_methods_but_Hartree–Fock": {"spread_in_%_of_r²SCAN's_distance": 0.2, "against_ZBL": "all stop the atoms closer together"}}, {"energy_eV": 3000, "distance_Å": {"r²SCAN": 0.2506, "LDA": 0.2505, "PBE0": 0.2506, "ωB97M-V": 0.2506, "Hartree–Fock": 0.2506, "MP2": 0.2505, "CCSD(T)": 0.2505, "ZBL": 0.2691, "Kr–C": 0.2603, "Molière": 0.2606}, "formulas'_errors_in_%_of_r²SCAN's_distance": {"ZBL": 7.4, "Kr–C": 3.9, "Molière": 4.0}, "of_the_methods_but_Hartree–Fock": {"spread_in_%_of_r²SCAN's_distance": 0.1, "against_ZBL": "all stop the atoms closer together"}}]}, "momentum_transfer_cross_section": {"about": "The classical scattering integral of 1 − cos θ over the impact area, at that energy in the centre-of-mass frame, by our own quadrature. A calculated curve counts only where it's positive, so the pair's attraction is left out. The nuclear stopping is the energy that the moving atom loses to one at rest, integrated over the impact area, and so is that area times half its loss in a head-on collision. It's for the elements' mean masses, and leaves out electronic stopping.", "values": [{"energy_eV": 100, "area_Å²": {"r²SCAN": 2.34, "LDA": 2.3, "PBE0": 2.34, "ωB97M-V": 2.35, "MP2": 2.33, "CCSD(T)": 2.35, "ZBL": 2.89, "Kr–C": 2.66, "Molière": 3.11}, "formulas'_errors_in_%_of_r²SCAN's_area": {"ZBL": 23.3, "Kr–C": 13.6, "Molière": 33.0}, "nuclear_stopping": {"Be on Ir": {"energy_in_the_laboratory_eV": 105, "eV_Å²": {"r²SCAN": 21.0, "ZBL": 25.8}}, "Ir on Be": {"energy_in_the_laboratory_eV": 2233, "eV_Å²": {"r²SCAN": 447.0, "ZBL": 551.0}}}}, {"energy_eV": 300, "area_Å²": {"r²SCAN": 1.34, "LDA": 1.33, "PBE0": 1.34, "ωB97M-V": 1.34, "MP2": 1.34, "CCSD(T)": 1.34, "ZBL": 1.57, "Kr–C": 1.46, "Molière": 1.74}, "formulas'_errors_in_%_of_r²SCAN's_area": {"ZBL": 17.4, "Kr–C": 9.1, "Molière": 29.4}, "nuclear_stopping": {"Be on Ir": {"energy_in_the_laboratory_eV": 314, "eV_Å²": {"r²SCAN": 36.0, "ZBL": 42.3}}, "Ir on Be": {"energy_in_the_laboratory_eV": 6699, "eV_Å²": {"r²SCAN": 769.0, "ZBL": 902.0}}}}, {"energy_eV": 1000, "area_Å²": {"r²SCAN": 0.635, "LDA": 0.634, "PBE0": 0.636, "ωB97M-V": 0.636, "MP2": 0.634, "CCSD(T)": 0.635, "ZBL": 0.729, "Kr–C": 0.684, "Molière": 0.78}, "formulas'_errors_in_%_of_r²SCAN's_area": {"ZBL": 14.7, "Kr–C": 7.6, "Molière": 22.7}, "nuclear_stopping": {"Be on Ir": {"energy_in_the_laboratory_eV": 1047, "eV_Å²": {"r²SCAN": 56.9, "ZBL": 65.3}}, "Ir on Be": {"energy_in_the_laboratory_eV": 22329, "eV_Å²": {"r²SCAN": 1210.0, "ZBL": 1390.0}}}}, {"energy_eV": 3000, "area_Å²": {"r²SCAN": 0.282, "LDA": 0.282, "PBE0": 0.282, "ωB97M-V": 0.282, "MP2": 0.282, "CCSD(T)": 0.282, "ZBL": 0.322, "Kr–C": 0.303, "Molière": 0.318}, "formulas'_errors_in_%_of_r²SCAN's_area": {"ZBL": 14.2, "Kr–C": 7.3, "Molière": 12.7}, "nuclear_stopping": {"Be on Ir": {"energy_in_the_laboratory_eV": 3141, "eV_Å²": {"r²SCAN": 75.8, "ZBL": 86.6}}, "Ir on Be": {"energy_in_the_laboratory_eV": 66986, "eV_Å²": {"r²SCAN": 1620.0, "ZBL": 1850.0}}}}]}, "electronic_states": {"about": "In r²SCAN. The screening is the energy as a share of the bare nuclei's repulsion. The spin is the excess of electrons with one spin over those with the other, or 2S. Where S² is well over S(S + 1), the determinant mixes several spin states, and its spin needn't be the true ground state's. Other methods' spins are given where their lowest configuration's differs. A dipole is positive if the second atom's end is. The next configuration's energy is over the lowest's, and is given only where one that was run lies within 1 eV. It has to differ in its numbers of σ, π, δ or φ electrons, or of doubly filled orbitals.", "values": [{"distance_Å": 0.15, "screening": 0.303, "electrons": "29 σ, 32 π, 16 δ, 4 φ", "spin": 1, "S²": 0.75, "highest_filled_level_eV": -3.07, "dipole_D": -0.6, "next_configuration_eV": 0.55, "starts_tried": 5}, {"distance_Å": 0.2, "screening": 0.223, "electrons": "29 σ, 32 π, 16 δ, 4 φ", "spin": 1, "S²": 0.75, "highest_filled_level_eV": -3.11, "dipole_D": -0.71, "next_configuration_eV": 0.66, "starts_tried": 6}, {"distance_Å": 0.25, "screening": 0.17, "electrons": "29 σ, 32 π, 16 δ, 4 φ", "spin": 1, "S²": 0.75, "highest_filled_level_eV": -3.13, "dipole_D": -0.9, "next_configuration_eV": 0.75, "starts_tried": 6}, {"distance_Å": 0.3, "screening": 0.134, "electrons": "29 σ, 32 π, 16 δ, 4 φ", "spin": 1, "S²": 0.75, "highest_filled_level_eV": -3.18, "dipole_D": -1.12, "next_configuration_eV": 0.93, "starts_tried": 6}, {"distance_Å": 0.35, "screening": 0.106, "electrons": "29 σ, 32 π, 16 δ, 4 φ", "spin": 1, "S²": 0.75, "highest_filled_level_eV": -3.27, "dipole_D": -1.25, "starts_tried": 6}, {"distance_Å": 0.4, "screening": 0.0848, "electrons": "29 σ, 32 π, 16 δ, 4 φ", "spin": 1, "S²": 0.75, "highest_filled_level_eV": -3.39, "dipole_D": -1.22, "starts_tried": 6}, {"distance_Å": 0.45, "screening": 0.068, "electrons": "29 σ, 32 π, 16 δ, 4 φ", "spin": 1, "S²": 0.75, "highest_filled_level_eV": -3.48, "dipole_D": -1.12, "starts_tried": 6}, {"distance_Å": 0.5, "screening": 0.055, "electrons": "29 σ, 32 π, 16 δ, 4 φ", "spin": 1, "S²": 0.75, "highest_filled_level_eV": -3.56, "dipole_D": -1.02, "starts_tried": 6}, {"distance_Å": 0.6, "screening": 0.037, "electrons": "29 σ, 32 π, 16 δ, 4 φ", "spin": 1, "S²": 0.75, "highest_filled_level_eV": -3.73, "dipole_D": -0.92, "starts_tried": 6}, {"distance_Å": 0.7, "screening": 0.0251, "electrons": "29 σ, 32 π, 16 δ, 4 φ", "spin": 1, "S²": 0.75, "highest_filled_level_eV": -3.93, "dipole_D": -1.06, "starts_tried": 6}, {"distance_Å": 0.8, "screening": 0.017, "electrons": "29 σ, 32 π, 16 δ, 4 φ", "spin": 1, "S²": 0.75, "highest_filled_level_eV": -4.12, "dipole_D": -1.51, "starts_tried": 6}, {"distance_Å": 0.9, "screening": 0.0114, "electrons": "29 σ, 32 π, 16 δ, 4 φ", "spin": 1, "S²": 0.75, "highest_filled_level_eV": -4.32, "dipole_D": -1.96, "starts_tried": 6}, {"distance_Å": 1.0, "screening": 0.00762, "electrons": "29 σ, 32 π, 16 δ, 4 φ", "spin": 1, "S²": 0.75, "highest_filled_level_eV": -4.89, "dipole_D": -1.37, "starts_tried": 11}, {"distance_Å": 1.1, "screening": 0.00502, "electrons": "29 σ, 32 π, 16 δ, 4 φ", "spin": 1, "S²": 0.75, "highest_filled_level_eV": -5.27, "dipole_D": -0.48, "starts_tried": 11}, {"distance_Å": 1.2, "screening": 0.00323, "electrons": "30 σ, 32 π, 15 δ, 4 φ", "spin": 1, "S²": 0.77, "highest_filled_level_eV": -5.2, "dipole_D": -0.9, "next_configuration_eV": 0.18, "starts_tried": 17}, {"distance_Å": 1.3, "screening": 0.00172, "electrons": "30 σ, 32 π, 15 δ, 4 φ", "spin": 1, "S²": 0.79, "highest_filled_level_eV": -5.67, "dipole_D": -0.55, "starts_tried": 14}, {"distance_Å": 1.4, "screening": 0.00064, "electrons": "30 σ, 32 π, 15 δ, 4 φ", "spin": 1, "S²": 0.81, "highest_filled_level_eV": -5.41, "dipole_D": -0.42, "starts_tried": 14}, {"distance_Å": 1.5, "screening": -0.00013, "electrons": "30 σ, 32 π, 15 δ, 4 φ", "spin": 1, "S²": 0.85, "highest_filled_level_eV": -5.21, "dipole_D": -0.38, "starts_tried": 15}, {"distance_Å": 1.6, "screening": -0.000665, "electrons": "30 σ, 32 π, 15 δ, 4 φ", "spin": 1, "S²": 0.91, "highest_filled_level_eV": -5.07, "dipole_D": -0.35, "starts_tried": 15}]}, "convergence_with_the_basis": [{"distance_Å": 0.25, "r²SCAN_eV": {"double_zeta": 3031.5, "triple_zeta": 3016.8, "quadruple_zeta": 3015.0}, "triple_over_quadruple_in_%": 0.1}, {"distance_Å": 0.6, "r²SCAN_eV": {"double_zeta": 276.2, "triple_zeta": 273.2, "quadruple_zeta": 272.9}, "triple_over_quadruple_in_%": 0.1}, {"distance_Å": 1.0, "r²SCAN_eV": {"double_zeta": 34.56, "triple_zeta": 33.79, "quadruple_zeta": 33.64}, "triple_over_quadruple_in_%": 0.4}, {"distance_Å": 1.4, "r²SCAN_eV": {"double_zeta": 2.154, "triple_zeta": 2.027, "quadruple_zeta": 2.004}, "triple_over_quadruple_in_%": 1.2}], "against_VASP": {"about": "How close VASP's PAW files can come. These are other runs than those above: r²SCAN without spin and with Fermi smearing of 0.3 eV, for the pair and its atoms, so that both codes treat spin and occupations alike. The values are free energies. VASP had its PBE-made files, a cubic box of 11 Å and the stated cutoff. Its error is against PySCF with all electrons, and includes those of its frozen cores, its overlapping spheres, its cutoff and its box, and that of PySCF's basis. The box's reached 3.5% in tests with Cs, at 3 eV. VASP's error is given as a percentage only where the all-electron repulsion is over 3 eV. A null is a run that didn't converge or finish, as VASP's may not where its spheres overlap far.", "values": [{"distance_Å": 0.7, "all_electrons_eV": 158.7, "VASP_eV": {"Be and Ir at 400 eV": 81.2, "Be_sv and Ir at 400 eV": 123.5, "Be_sv_GW and Ir_sv_GW at 900 eV": 191.4}, "error_in_%": {"Be and Ir at 400 eV": -48.8, "Be_sv and Ir at 400 eV": -22.2, "Be_sv_GW and Ir_sv_GW at 900 eV": 20.6}}, {"distance_Å": 0.8, "all_electrons_eV": 93.83, "VASP_eV": {"Be and Ir at 400 eV": 54.51, "Be_sv and Ir at 400 eV": 76.21, "Be_sv_GW and Ir_sv_GW at 900 eV": 110.9}, "error_in_%": {"Be and Ir at 400 eV": -41.9, "Be_sv and Ir at 400 eV": -18.8, "Be_sv_GW and Ir_sv_GW at 900 eV": 18.2}}, {"distance_Å": 0.9, "all_electrons_eV": 55.91, "VASP_eV": {"Be and Ir at 400 eV": 36.54, "Be_sv and Ir at 400 eV": 47.13, "Be_sv_GW and Ir_sv_GW at 900 eV": 63.56}, "error_in_%": {"Be and Ir at 400 eV": -34.6, "Be_sv and Ir at 400 eV": -15.7, "Be_sv_GW and Ir_sv_GW at 900 eV": 13.7}}, {"distance_Å": 1.0, "all_electrons_eV": 33.42, "VASP_eV": {"Be and Ir at 400 eV": 24.14, "Be_sv and Ir at 400 eV": 29.11, "Be_sv_GW and Ir_sv_GW at 900 eV": 36.15}, "error_in_%": {"Be and Ir at 400 eV": -27.7, "Be_sv and Ir at 400 eV": -12.9, "Be_sv_GW and Ir_sv_GW at 900 eV": 8.2}}, {"distance_Å": 1.1, "all_electrons_eV": 19.76, "VASP_eV": {"Be and Ir at 400 eV": 15.45, "Be_sv and Ir at 400 eV": 17.85, "Be_sv_GW and Ir_sv_GW at 900 eV": 20.6}, "error_in_%": {"Be and Ir at 400 eV": -21.8, "Be_sv and Ir at 400 eV": -9.7, "Be_sv_GW and Ir_sv_GW at 900 eV": 4.2}}, {"distance_Å": 1.2, "all_electrons_eV": 11.07, "VASP_eV": {"Be and Ir at 400 eV": 9.171, "Be_sv and Ir at 400 eV": 10.36, "Be_sv_GW and Ir_sv_GW at 900 eV": 11.39}, "error_in_%": {"Be and Ir at 400 eV": -17.2, "Be_sv and Ir at 400 eV": -6.4, "Be_sv_GW and Ir_sv_GW at 900 eV": 2.9}}, {"distance_Å": 1.3, "all_electrons_eV": 5.275, "VASP_eV": {"Be and Ir at 400 eV": 4.558, "Be_sv and Ir at 400 eV": 5.115, "Be_sv_GW and Ir_sv_GW at 900 eV": 5.466}, "error_in_%": {"Be and Ir at 400 eV": -13.6, "Be_sv and Ir at 400 eV": -3.0, "Be_sv_GW and Ir_sv_GW at 900 eV": 3.6}}, {"distance_Å": 1.4, "all_electrons_eV": 1.467, "VASP_eV": {"Be and Ir at 400 eV": 1.267, "Be_sv and Ir at 400 eV": 1.514, "Be_sv_GW and Ir_sv_GW at 900 eV": 1.59}}, {"distance_Å": 1.5, "all_electrons_eV": -0.933, "VASP_eV": {"Be and Ir at 400 eV": -0.954, "Be_sv and Ir at 400 eV": -0.84, "Be_sv_GW and Ir_sv_GW at 900 eV": -0.86}}, {"distance_Å": 1.6, "all_electrons_eV": -2.38, "VASP_eV": {"Be and Ir at 400 eV": -2.352, "Be_sv and Ir at 400 eV": -2.292, "Be_sv_GW and Ir_sv_GW at 900 eV": -2.338}}, {"distance_Å": 1.8, "all_electrons_eV": -3.559, "VASP_eV": {"Be and Ir at 400 eV": -3.526, "Be_sv and Ir at 400 eV": -3.512, "Be_sv_GW and Ir_sv_GW at 900 eV": -3.536}}]}, "notes_on_the_results": {"doubts": ["At 1.6 Å a coupled-cluster amplitude is over 0.25, so one determinant describes the pair poorly, and MP2 and CCSD(T) are less sure there."]}, "run_times": ["a free atom's levels in PySCF, in r²SCAN and then Hartree–Fock, to choose its frozen core, 2 runs (1 atoms): 2 to 10 s each on 16 vCPUs (AMD EPYC).", "all-electron runs of a free atom in PySCF: a search of its configurations in r²SCAN, and then LDA, PBE0, ωB97M-V, Hartree–Fock, MP2 and CCSD(T), 2 runs (1 atoms): 8 to 357 s each on 16 vCPUs (AMD EPYC).", "all-electron runs of the pair at each distance in PySCF: a search of its configurations in r²SCAN, and then LDA, PBE0, ωB97M-V, Hartree–Fock, MP2 and CCSD(T) (2 atoms): 1,905 s on 32 vCPUs (Intel Xeon).", "a search of the pair's configurations, in all-electron Hartree–Fock in PySCF (2 atoms): 1,657 s on 16 vCPUs (AMD EPYC).", "all-electron runs of a free atom in PySCF, from each high-spin filling of its s and d orbitals: r²SCAN, LDA, PBE0, ωB97M-V, Hartree–Fock, MP2 and CCSD(T) (1 atoms): 958 s on 16 vCPUs (AMD EPYC).", "all-electron r²SCAN single points without spin in PySCF, of the pair and its atoms (2 atoms): 95 s on 16 vCPUs (AMD EPYC)."]}